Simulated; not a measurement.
{"formula": "Li8As2Po", "space_group": "Immm", "property": "orbital make-up of the electronic states", "method": {"name": "r²SCAN, with Löwdin's projections of the states", "program": "our DFT code", "known_error": "In our tests on 61 crystals, our DFT code and VASP agreed within 0.05 eV on a centre and 1 point on a share nine times in ten, but another choice of orbitals often changes a share by 10 to 60% of itself, and typically moves a centre by 0.1 eV, or by 0.3 for an early metal's d and 0.7 for a metal's p."}, "notes": ["Our DFT code projects the states on free atoms' orbitals, made orthogonal by Löwdin's method, and our own script averages over energy, so counts and shares are approximate.", "A shell's centre is the mean energy of the middle 80% of its filled states, over all its element's atoms, and its marks are the means around their 10% and 90% points. Its count includes its share of the bonds, so a formally empty shell has one too.", "Energies are from the valence-band top, and states are counted down to −17 eV. A shell may have gaps between its marks, so its centre is a mean and needn't be a level. Weight in a distant band can pull a mark far out, and the centre too.", "The shares of the highest filled and the lowest empty state are means over any states that are degenerate with them. Those within 0.3 eV can differ, since a flatter band nearby can outweigh that state.", "These states are calculated without spin–orbit coupling, which would split Po 6p.", "The remaining notes are on the crystal's structure and ground state.", "Nearly all the compounds of Po from which the hull is built are copies of like elements' compounds, so a missing competing phase is likelier than usual.", "Without spin–orbit coupling, the gap in r²SCAN of a compound of Pb, Bi or Po can be far wider than the real one, as it is in PbTe and Bi₂Te₃.", "With spin–orbit coupling a gap in r²SCAN is usually too narrow, so it needn't be nearer the real one than the gap without."], "caution": "Some of these results are doubtful; see the notes after them.", "values": {"filled_shells": {"As 4s": {"electrons_per_atom": 1.7, "centre_eV": -9.68, "lower_mark_eV": -9.9, "upper_mark_eV": -8.5}, "As 4p": {"electrons_per_atom": 4.9, "centre_eV": -1.53, "lower_mark_eV": -2.9, "upper_mark_eV": -0.5}, "Po 6p": {"electrons_per_atom": 5.2, "centre_eV": -2.78, "lower_mark_eV": -3.8, "upper_mark_eV": -1.1}}, "shares_within_0.3_eV_of_the_valence_band_top_percent": {"As 4p": 84, "Po 6p": 11, "the rest": 4}, "shares_within_0.3_eV_of_the_conduction_band_bottom_percent": {"As 4p": 2, "As 4s": 2, "Po 6p": 1, "the rest": 96}, "shares_of_the_highest_filled_state_percent": {"As 4p": 81, "Po 6p": 16, "the rest": 3}, "shares_of_the_lowest_empty_state_percent": {"As 4s": 2, "As 4p": 1, "the rest": 98}}, "structure": {"cell": {"a": 4.358, "b": 6.475, "c": 13.299}, "sites": [["Li", "4g", 0, 0.3038, 0], ["Li", "4i", 0, 0, 0.172], ["Li", "8l", 0, 0.2217, 0.3323], ["As", "4j", 0.5, 0, 0.3214], ["Po", "2b", 0, 0.5, 0.5]], "relaxed_in": "r²SCAN", "starting_structure": "a guess, made by putting other elements into another crystal's structure, with its cell estimated from like compounds, by learned potentials and a fit to DFT's volumes"}, "ground_state": {"method": "r²SCAN", "program": "our DFT code", "energy_above_hull_meV_per_atom": 36, "magnetic_order": "none"}, "notes_on_the_results": {"notes": ["The rest of the states lies in shells that aren't named, such as most elements' outer s, or in no orbital, as between the atoms. At the conduction-band bottom it is so large that the named shells are a poor description. Most metals' empty p shells aren't projected on, so their neighbours' counts and shares take in part of that weight."]}, "run_times": {"this_property": ["Our DFT code, r²SCAN single point with density of states (11 atoms, 6×6×6 k-mesh, 14×14×14 k-mesh for the density of states): 46 s on 16 vCPUs (Intel Xeon)."]}}